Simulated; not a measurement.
{"series": "Wurtzites with 2 In on cation sites, in a cell of 48 formula units, stress-free", "what_changes": "the host", "about": "These values are gathered from the members' own records, and the series may have further members that aren't given here. A pair of members is compared in the methods that have both. The methods disagree on it if two put it in opposite orders, each by more than any stated margin, and it's otherwise too close to tell if one is within that margin. Signs are counted likewise. A percentage is null where the mean size is within the margin. Agreement between methods doesn't show that they're right.", "quantities": [{"quantity": "the rock salt phase's energy over the wurtzite phase's, in meV per formula unit", "methods_and_checks": ["DFT, from structures that the learned potential PET-MAD proposed. Each semilocal functional has its own relaxations, and any other method is a single point on those of r²SCAN+rVV10. Rock salt's cations are always quasi-random. The nearest checks against measurements follow, for r²SCAN+rVV10. The dopant's share past which rock salt is lower than wurtzite, against where it first appears in films: 33% off on 4 values (mark 25%). This missed our marks. It's 49% against 35 to 40% in AlScN, 37% against 58% in ZnMgO, and 19% against 30% in AlCrN."], "members": [{"member": "AlN", "r²SCAN+rVV10": 356.7, "r²SCAN": 398.8, "PBEsol": 266.5, "LDA": 255.2, "HSE06": 350.6}, {"member": "GaN", "r²SCAN+rVV10": 876.2, "r²SCAN": 932.1, "PBEsol": 847.7, "LDA": 867.7, "HSE06": 943.1}, {"member": "Al0.75Sc0.25N", "r²SCAN+rVV10": 199.2, "r²SCAN": 244.6, "PBEsol": 119.1, "LDA": 100.1, "HSE06": 206.6}, {"member": "Al0.67Sc0.33N", "r²SCAN+rVV10": 136.1, "r²SCAN": 182.4, "PBEsol": 64.9, "LDA": 43.4, "HSE06": 148.3}, {"member": "Al0.83Sc0.17N", "r²SCAN+rVV10": 253.0, "r²SCAN": 297.4, "PBEsol": 167.8, "LDA": 151.5, "HSE06": 255.5}, {"member": "Ga0.75Sc0.25N", "r²SCAN+rVV10": 467.1, "r²SCAN": 523.6, "PBEsol": 443.9, "LDA": 440.9, "HSE06": 533.9}], "agreement": {"margin": 2.0, "all methods": {"on_each_member's_sign": {"agree": 6, "disagree": 0}, "on_each_pair's_order": {"agree": 15, "disagree": 0}}, "r²SCAN against r²SCAN+rVV10": {"on_each_member's_sign": {"agree": 6, "disagree": 0}, "on_each_pair's_order": {"agree": 15, "disagree": 0}, "mean_difference": 48.4, "mean_absolute_difference_as_percent_of_the_mean_size": 12.7, "mean_absolute_difference_in_changes_between_members_as_percent_of_their_mean_size": 2.3}, "PBEsol against r²SCAN+rVV10": {"on_each_member's_sign": {"agree": 6, "disagree": 0}, "on_each_pair's_order": {"agree": 15, "disagree": 0}, "mean_difference": -63.1, "mean_absolute_difference_as_percent_of_the_mean_size": 16.5, "mean_absolute_difference_in_changes_between_members_as_percent_of_their_mean_size": 11.2}, "LDA against r²SCAN+rVV10": {"on_each_member's_sign": {"agree": 6, "disagree": 0}, "on_each_pair's_order": {"agree": 15, "disagree": 0}, "mean_difference": -71.6, "mean_absolute_difference_as_percent_of_the_mean_size": 18.8, "mean_absolute_difference_in_changes_between_members_as_percent_of_their_mean_size": 15.1}, "HSE06 against r²SCAN+rVV10": {"on_each_member's_sign": {"agree": 6, "disagree": 0}, "on_each_pair's_order": {"agree": 15, "disagree": 0}, "mean_difference": 24.9, "mean_absolute_difference_as_percent_of_the_mean_size": 7.1, "mean_absolute_difference_in_changes_between_members_as_percent_of_their_mean_size": 12.2}}}, {"quantity": "the wurtzite phase's gap, in eV", "methods_and_checks": ["DFT, from structures that the learned potential PET-MAD proposed. Each semilocal functional has its own relaxations, and any other method is a single point on those of r²SCAN+rVV10. The gap counts a defect's level. The nearest checks against measurements follow. The HSE06 gap, against AlScN, AlBN, AlYN and ZnMgO films: 12% off on 13 values (mark 10%); the changes are 39% off; 7 of 8 go the right way. This missed our marks."], "members": [{"member": "AlN", "r²SCAN+rVV10": 4.42, "r²SCAN": 4.43, "PBEsol": 3.72, "LDA": 3.98, "HSE06": 5.19}, {"member": "GaN", "r²SCAN+rVV10": 2.21, "r²SCAN": 2.2, "PBEsol": 1.74, "LDA": 1.97, "HSE06": 3.09}, {"member": "Al0.75Sc0.25N", "r²SCAN+rVV10": 3.92, "r²SCAN": 3.95, "PBEsol": 3.42, "LDA": 3.43, "HSE06": 4.75}, {"member": "Al0.67Sc0.33N", "r²SCAN+rVV10": 3.72, "r²SCAN": 3.75, "PBEsol": 3.25, "LDA": 3.21, "HSE06": 4.55}, {"member": "Al0.83Sc0.17N", "r²SCAN+rVV10": 4.12, "r²SCAN": 4.13, "PBEsol": 3.52, "LDA": 3.69, "HSE06": 4.88}, {"member": "Ga0.75Sc0.25N", "r²SCAN+rVV10": 2.66, "r²SCAN": 2.66, "PBEsol": 2.23, "LDA": 2.43, "HSE06": 3.48}], "agreement": {"margin": 0.03, "all methods": {"on_each_member's_sign": {"agree": 6, "disagree": 0}, "on_each_pair's_order": {"agree": 15, "disagree": 0}}, "r²SCAN against r²SCAN+rVV10": {"on_each_member's_sign": {"agree": 6, "disagree": 0}, "on_each_pair's_order": {"agree": 15, "disagree": 0}, "mean_difference": 0.0117, "mean_absolute_difference_as_percent_of_the_mean_size": 0.4, "mean_absolute_difference_in_changes_between_members_as_percent_of_their_mean_size": 1.9}, "PBEsol against r²SCAN+rVV10": {"on_each_member's_sign": {"agree": 6, "disagree": 0}, "on_each_pair's_order": {"agree": 15, "disagree": 0}, "mean_difference": -0.528, "mean_absolute_difference_as_percent_of_the_mean_size": 15.1, "mean_absolute_difference_in_changes_between_members_as_percent_of_their_mean_size": 11.3}, "LDA against r²SCAN+rVV10": {"on_each_member's_sign": {"agree": 6, "disagree": 0}, "on_each_pair's_order": {"agree": 15, "disagree": 0}, "mean_difference": -0.39, "mean_absolute_difference_as_percent_of_the_mean_size": 11.1, "mean_absolute_difference_in_changes_between_members_as_percent_of_their_mean_size": 13.8}, "HSE06 against r²SCAN+rVV10": {"on_each_member's_sign": {"agree": 6, "disagree": 0}, "on_each_pair's_order": {"agree": 15, "disagree": 0}, "mean_difference": 0.815, "mean_absolute_difference_as_percent_of_the_mean_size": 23.2, "mean_absolute_difference_in_changes_between_members_as_percent_of_their_mean_size": 5.1}}}, {"quantity": "the barrier to uniform reversal by the layered hexagonal structure, in meV per formula unit", "methods_and_checks": ["DFT, from structures that the learned potential PET-MAD proposed. Each semilocal functional has its own relaxations, and any other method is a single point on those of r²SCAN+rVV10. A barrier is its top over the starting state, so it leaves out the larger climb from any lower structure on the way. Barriers have no measured values. The nearest checks against measurements follow, for r²SCAN+rVV10. The steepest slope of a uniform reversal's energy against its polarisation, in stress-free cells, against alloy films' coercive fields: 4.0 times as large on 9 values (mark 50%). This missed our marks. In clamped AlScN it's 6 times. Films switch by nuclei and moving walls. That slope's relative changes, against those of coercive fields: the changes are 39% off; 12 of 14 go the right way. This met our marks."], "members": [{"member": "AlN", "r²SCAN+rVV10": 249.4, "r²SCAN": 258.4, "PBEsol": 217.0, "LDA": 217.3, "HSE06": 247.4}, {"member": "GaN", "r²SCAN+rVV10": 483.2, "r²SCAN": 488.4, "PBEsol": 462.0, "LDA": 480.6, "HSE06": 483.7}, {"member": "Al0.75Sc0.25N", "r²SCAN+rVV10": 143.1, "r²SCAN": 153.0, "PBEsol": 108.9, "LDA": 103.9, "HSE06": 141.6}, {"member": "Al0.67Sc0.33N", "r²SCAN+rVV10": 94.4, "r²SCAN": 104.0, "PBEsol": 65.5, "LDA": 59.2, "HSE06": 94.2}, {"member": "Al0.83Sc0.17N", "r²SCAN+rVV10": 177.5, "r²SCAN": 187.3, "PBEsol": 141.9, "LDA": 138.1, "HSE06": 175.3}, {"member": "Ga0.75Sc0.25N", "r²SCAN+rVV10": 266.2, "r²SCAN": 276.7, "PBEsol": 246.9, "LDA": 250.8, "HSE06": 275.0}], "agreement": {"margin": 2.0, "all methods": {"on_each_member's_sign": {"agree": 6, "disagree": 0}, "on_each_pair's_order": {"agree": 15, "disagree": 0}}, "r²SCAN against r²SCAN+rVV10": {"on_each_member's_sign": {"agree": 6, "disagree": 0}, "on_each_pair's_order": {"agree": 15, "disagree": 0}, "mean_difference": 9.0, "mean_absolute_difference_as_percent_of_the_mean_size": 3.8, "mean_absolute_difference_in_changes_between_members_as_percent_of_their_mean_size": 1.2}, "PBEsol against r²SCAN+rVV10": {"on_each_member's_sign": {"agree": 6, "disagree": 0}, "on_each_pair's_order": {"agree": 15, "disagree": 0}, "mean_difference": -28.6, "mean_absolute_difference_as_percent_of_the_mean_size": 12.1, "mean_absolute_difference_in_changes_between_members_as_percent_of_their_mean_size": 5.2}, "LDA against r²SCAN+rVV10": {"on_each_member's_sign": {"agree": 6, "disagree": 0}, "on_each_pair's_order": {"agree": 15, "disagree": 0}, "mean_difference": -27.3, "mean_absolute_difference_as_percent_of_the_mean_size": 11.6, "mean_absolute_difference_in_changes_between_members_as_percent_of_their_mean_size": 10.8}, "HSE06 against r²SCAN+rVV10": {"on_each_member's_sign": {"agree": 6, "disagree": 0}, "on_each_pair's_order": {"agree": 15, "disagree": 0}, "mean_difference": 0.567, "mean_absolute_difference_as_percent_of_the_mean_size": 1.1, "mean_absolute_difference_in_changes_between_members_as_percent_of_their_mean_size": 2.7}}}, {"quantity": "the barrier on the lowest free path found, in meV per formula unit", "methods_and_checks": ["DFT, from structures that the learned potential PET-MAD proposed. Each semilocal functional has its own relaxations, and any other method is a single point on those of r²SCAN+rVV10. A barrier is its top over the starting state, so it leaves out the larger climb from any lower structure on the way. On a free path the rows of atoms needn't reverse in step, so its barrier depends on the cell's size. The main method is r²SCAN+rVV10. The other methods have only the saddle that is highest in the main one. Barriers have no measured values. The nearest checks against measurements follow, for r²SCAN+rVV10. The steepest slope of a uniform reversal's energy against its polarisation, in stress-free cells, against alloy films' coercive fields: 4.0 times as large on 9 values (mark 50%). This missed our marks. In clamped AlScN it's 6 times. Films switch by nuclei and moving walls. That slope's relative changes, against those of coercive fields: the changes are 39% off; 12 of 14 go the right way. This met our marks."], "members": [{"member": "AlN", "r²SCAN+rVV10": 89.5, "r²SCAN": 85.7, "PBEsol": 87.7, "LDA": 91.3, "HSE06": 86.5}, {"member": "GaN", "r²SCAN+rVV10": 119.2, "r²SCAN": 112.5, "PBEsol": 111.7, "LDA": 119.8, "HSE06": 108.5}, {"member": "Al0.75Sc0.25N", "r²SCAN+rVV10": 76.2, "r²SCAN": 73.5, "PBEsol": 72.4, "LDA": 75.1, "HSE06": 72.4}, {"member": "Al0.67Sc0.33N", "r²SCAN+rVV10": 66.9, "r²SCAN": 64.4, "PBEsol": 64.0, "LDA": 64.8, "HSE06": 63.6}, {"member": "Al0.83Sc0.17N", "r²SCAN+rVV10": 78.7, "r²SCAN": 76.0, "PBEsol": 75.6, "LDA": 78.4, "HSE06": 75.4}, {"member": "Ga0.75Sc0.25N", "r²SCAN+rVV10": 91.9, "r²SCAN": 87.3, "PBEsol": 85.8, "LDA": 91.0, "HSE06": 84.4}], "agreement": {"margin": 2.0, "all methods": {"on_each_member's_sign": {"agree": 6, "disagree": 0}, "on_each_pair's_order": {"agree": 14, "disagree": 1}}, "r²SCAN against r²SCAN+rVV10": {"on_each_member's_sign": {"agree": 6, "disagree": 0}, "on_each_pair's_order": {"agree": 14, "disagree": 0, "too_close_to_tell": 1}, "mean_difference": -3.83, "mean_absolute_difference_as_percent_of_the_mean_size": 4.4, "mean_absolute_difference_in_changes_between_members_as_percent_of_their_mean_size": 8.7}, "PBEsol against r²SCAN+rVV10": {"on_each_member's_sign": {"agree": 6, "disagree": 0}, "on_each_pair's_order": {"agree": 14, "disagree": 0, "too_close_to_tell": 1}, "mean_difference": -4.2, "mean_absolute_difference_as_percent_of_the_mean_size": 4.8, "mean_absolute_difference_in_changes_between_members_as_percent_of_their_mean_size": 12.1}, "LDA against r²SCAN+rVV10": {"on_each_member's_sign": {"agree": 6, "disagree": 0}, "on_each_pair's_order": {"agree": 14, "disagree": 0, "too_close_to_tell": 1}, "mean_difference": -0.333, "mean_absolute_difference_as_percent_of_the_mean_size": 1.3, "mean_absolute_difference_in_changes_between_members_as_percent_of_their_mean_size": 7.9}, "HSE06 against r²SCAN+rVV10": {"on_each_member's_sign": {"agree": 6, "disagree": 0}, "on_each_pair's_order": {"agree": 14, "disagree": 1}, "mean_difference": -5.27, "mean_absolute_difference_as_percent_of_the_mean_size": 6.0, "mean_absolute_difference_in_changes_between_members_as_percent_of_their_mean_size": 16.2}}}, {"quantity": "the polarisation that reverses by the layered hexagonal structure, in μC/cm²", "methods_and_checks": ["DFT, from structures that the learned potential PET-MAD proposed. Each semilocal functional has its own relaxations, and any other method is a single point on those of r²SCAN+rVV10. The nearest checks against measurements follow, for r²SCAN+rVV10. The polarisation, against the remanent one of AlScN, AlBN, AlYN, AlGdN, GaScN and ZnMgO films: 7% off on 15 values (mark 10%); the changes are 37% off; 6 of 6 go the right way. This met our marks."], "members": [{"member": "AlN", "r²SCAN+rVV10": 133.9, "r²SCAN": 133.6, "PBEsol": 132.9, "LDA": 135.1}, {"member": "GaN", "r²SCAN+rVV10": 132.9, "r²SCAN": 132.2, "PBEsol": 132.5, "LDA": 135.3}, {"member": "Al0.75Sc0.25N", "r²SCAN+rVV10": 117.4, "r²SCAN": 117.6, "PBEsol": 116.4, "LDA": 117.7}, {"member": "Al0.67Sc0.33N", "r²SCAN+rVV10": 110.3, "r²SCAN": 111.0, "PBEsol": 108.9, "LDA": 109.3}, {"member": "Al0.83Sc0.17N", "r²SCAN+rVV10": 123.7, "r²SCAN": 123.6, "PBEsol": 122.7, "LDA": 124.5}, {"member": "Ga0.75Sc0.25N", "r²SCAN+rVV10": 120.5, "r²SCAN": 120.2, "PBEsol": 120.6, "LDA": 122.8}], "agreement": {"margin": 0.3, "all methods": {"on_each_member's_sign": {"agree": 6, "disagree": 0}, "on_each_pair's_order": {"agree": 14, "disagree": 0, "too_close_to_tell": 1}}, "r²SCAN against r²SCAN+rVV10": {"on_each_member's_sign": {"agree": 6, "disagree": 0}, "on_each_pair's_order": {"agree": 15, "disagree": 0}, "mean_difference": -0.0833, "mean_absolute_difference_as_percent_of_the_mean_size": 0.3, "mean_absolute_difference_in_changes_between_members_as_percent_of_their_mean_size": 5.2}, "PBEsol against r²SCAN+rVV10": {"on_each_member's_sign": {"agree": 6, "disagree": 0}, "on_each_pair's_order": {"agree": 15, "disagree": 0}, "mean_difference": -0.783, "mean_absolute_difference_as_percent_of_the_mean_size": 0.7, "mean_absolute_difference_in_changes_between_members_as_percent_of_their_mean_size": 5.5}, "LDA against r²SCAN+rVV10": {"on_each_member's_sign": {"agree": 6, "disagree": 0}, "on_each_pair's_order": {"agree": 14, "disagree": 0, "too_close_to_tell": 1}, "mean_difference": 1.0, "mean_absolute_difference_as_percent_of_the_mean_size": 1.1, "mean_absolute_difference_in_changes_between_members_as_percent_of_their_mean_size": 14.0}}}]}